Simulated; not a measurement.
{"material": "Ge/Si₀.₇₈₁₂₅Ge₀.₀₉₃₇₅Sn₀.₁₂₅ on Ge₀.₉₆₈₇₅Sn₀.₀₃₁₂₅(001)", "family": "junctions of silicon, germanium and tin", "design": {"substrate": "Ge0.96875Sn0.03125", "face": "001", "first": "Ge", "second": "Si0.78125Ge0.09375Sn0.125"}, "junction": "Ge/Si₀.₇₈₁₂₅Ge₀.₀₉₃₇₅Sn₀.₁₂₅ on Ge₀.₉₆₈₇₅Sn₀.₀₃₁₂₅(001)", "substrate": "Ge0.96875Sn0.03125", "face": "001", "method": "VASP 6.6.1. Each layer is strained to the substrate's lattice and relaxed in r²SCAN+rVV10. Its band edges are HSE06's, plus the shift that spin–orbit coupling gives the valence edge in r²SCAN. A superlattice of the two, relaxed in r²SCAN, lines them up. An alloy's conduction edge is the centre of its lowest unfolded valley. In the second layer, high levels have a lower weight in that centre, which falls to nothing between 1.2 and 1.6 eV above the mean energy of the lower half of the valley's weight. In the second layer, the small cell gives only each valley's mean over its equivalent points, which is split as the same strain splits it in the parent crystals, by their HSE06 runs. A parent with no gap, or with no run under this sign of strain, takes a similar crystal's splitting. In group IV, X keeps the small cell's own splitting. An alloy's valence edge comes from the centre of its cell's three top levels, split again by the standard three-band formula, with its parents' calculated splitting under this strain and the cell's own strength of spin–orbit coupling.", "check_against_measurements": {"summary": "Against 19 measured junctions on (001), the barrier for holes missed by 0.10 eV on average, which passed narrowly. Most were measured by only one laboratory each, 17 have pure silicon as one side, and only three differ in tin, by up to 10%. The four barriers for electrons all join silicon to alloys with at most 35% germanium, so those in germanium-rich or tin alloys are unchecked, as are junctions of germanium with its tin alloys, the (110) face and the gaps.", "properties": {"barrier for holes": {"bar": "met", "least_change_taken_as_resolved": "0.2 eV"}, "barrier for electrons": {"bar": "missed, with only four measured junctions against the six needed, though those were 0.05 eV off on average", "least_change_taken_as_resolved": "0.2 eV"}}}, "limits": "The atoms are at rest and the interfaces abrupt. Each layer is taken as coherent and uniform, whether or not it could be grown so. This method's gaps are mostly too small, by up to about 0.3 eV in cubic III–V compounds, 0.5 in cubic II–VI ones and 0.9 in ZnO, so it can close a narrow gap that is really open. Against the centre of the top levels in cells of 256 atoms, in r²SCAN without spin–orbit coupling, an alloy's valence edge was mostly within 0.04 eV, but up to 0.12 too low in alloys of very unlike anions, whose highest, partly localised level lay up to 0.18 above it. The small cell also mixes the valleys, so the conduction edge can lie 0.3 eV or more above the cell's lowest level, and is then uncertain by about 0.1. The check against measurements was made without the lower weight of high levels or the parents' splitting of the valleys, so it doesn't test those steps.", "definition": "A barrier is the step in energy that a carrier meets in passing from the first layer into the second, as the mean of the superlattice's two interfaces. For electrons it is the second layer's conduction edge less the first's, and for holes the first layer's valence edge less the second's.", "barriers_eV": {"HSE06": {"electrons": -0.363, "holes": 0.338}, "HSE06 with spin–orbit coupling": {"electrons": -0.363, "holes": 0.391}}, "alignment_as_calculated": "of type II, with electrons in the second layer and holes in the first, whose edges lie 0.30 eV apart", "first_layer": {"material": "Ge", "cell": "four atoms", "unstrained_a_by_Vegards_law_A": 5.65, "mean_strain_in_plane_percent": 0.5, "strain_along_growth_axis_percent": -0.29, "mean_tensile_stress_in_plane_GPa": 0.6, "mean_bond_lengths_A": {"Ge–Ge": 2.452}, "band_gap_eV": {"HSE06": 0.742, "HSE06 with spin–orbit coupling": 0.665}, "HSE06_valleys_above_conduction_edge_eV": {"L": [0.0, 0.0, 0.0, 0.0], "Γ": [0.04], "Δ": [0.3, 0.3, 0.22], "X": [0.49, 0.49, 0.43]}, "r2SCAN_splitting_of_top_two_valence_bands_eV": 0.045, "structure_before_relaxing": {"cell_A": [[4.015, 0.0, 0.0], [0.0, 4.015, 0.0], [0.0, 0.0, 5.624]], "symbols": ["Ge", "Ge", "Ge", "Ge"], "positions_A": [[0.0, 0.0, 0.703], [2.007, 0.0, 2.109], [2.007, 2.007, 3.515], [0.0, 2.007, 4.921]]}, "structure_after_relaxing": {"cell_A": [[4.015, 0.0, 0.0], [0.0, 4.015, 0.0], [0.0, 0.0, 5.634]], "symbols": ["Ge", "Ge", "Ge", "Ge"], "positions_A": [[0.0, -0.0, 0.704], [2.007, 0.0, 2.113], [2.007, 2.007, 3.521], [-0.0, 2.007, 4.929]]}}, "second_layer": {"material": "Si0.78125Ge0.09375Sn0.125", "cell": "one special quasirandom structure of 32 atoms", "unstrained_a_by_Vegards_law_A": 5.59, "mean_strain_in_plane_percent": 1.57, "strain_along_growth_axis_percent": -1.37, "mean_tensile_stress_in_plane_GPa": 2.6, "mean_bond_lengths_A": {"Ge–Ge": 2.448, "Ge–Sn": 2.604, "Si–Ge": 2.438, "Si–Si": 2.386, "Si–Sn": 2.559, "Sn–Sn": 2.723}, "band_gap_eV": {"HSE06": 0.716, "HSE06 with spin–orbit coupling": 0.693}, "HSE06_valleys_above_conduction_edge_eV": {"Δ": [0.26, 0.26, 0.0], "X": [0.33, 0.3, 0.07], "L": [0.69, 0.69, 0.69, 0.69], "Γ": [1.69]}, "splitting_of_top_two_valence_bands_from_its_parents_under_this_strain_eV": 0.165, "small_cells_own_highest_level_above_the_valence_edge_eV": -0.081, "structure_before_relaxing": {"cell_A": [[8.03, 0.0, 0.0], [0.0, 8.03, 0.0], [0.0, 0.0, 11.017]], "symbols": ["Sn", "Si", "Si", "Si", "Sn", "Ge", "Si", "Si", "Si", "Si", "Si", "Si", "Si", "Si", "Si", "Sn", "Sn", "Si", "Si", "Si", "Ge", "Si", "Ge", "Si", "Si", "Si", "Si", "Si", "Si", "Si", "Si", "Si"], "positions_A": [[0.0, 0.0, 0.689], [2.007, 0.0, 2.066], [2.007, 2.007, 3.443], [0.0, 2.007, 4.82], [0.0, 0.0, 6.197], [2.007, 0.0, 7.574], [2.007, 2.007, 8.951], [0.0, 2.007, 10.328], [0.0, 4.015, 0.689], [2.007, 4.015, 2.066], [2.007, 6.022, 3.443], [0.0, 6.022, 4.82], [0.0, 4.015, 6.197], [2.007, 4.015, 7.574], [2.007, 6.022, 8.951], [0.0, 6.022, 10.328], [4.015, 0.0, 0.689], [6.022, 0.0, 2.066], [6.022, 2.007, 3.443], [4.015, 2.007, 4.82], [4.015, 0.0, 6.197], [6.022, 0.0, 7.574], [6.022, 2.007, 8.951], [4.015, 2.007, 10.328], [4.015, 4.015, 0.689], [6.022, 4.015, 2.066], [6.022, 6.022, 3.443], [4.015, 6.022, 4.82], [4.015, 4.015, 6.197], [6.022, 4.015, 7.574], [6.022, 6.022, 8.951], [4.015, 6.022, 10.328]]}, "structure_after_relaxing": {"cell_A": [[8.03, 0.0, 0.0], [0.0, 8.03, 0.0], [0.0, 0.0, 11.027]], "symbols": ["Sn", "Si", "Si", "Si", "Sn", "Ge", "Si", "Si", "Si", "Si", "Si", "Si", "Si", "Si", "Si", "Sn", "Sn", "Si", "Si", "Si", "Ge", "Si", "Ge", "Si", "Si", "Si", "Si", "Si", "Si", "Si", "Si", "Si"], "positions_A": [[0.006, 0.109, 0.792], [2.031, 0.006, 2.306], [2.04, 2.061, 3.497], [-0.002, 2.144, 4.759], [-0.019, -0.009, 6.181], [2.117, 0.024, 7.67], [2.027, 2.103, 8.958], [0.023, 2.137, 10.28], [0.001, 3.913, 0.787], [2.039, 3.994, 2.066], [2.022, 5.957, 3.473], [0.002, 5.879, 4.749], [0.003, 4.018, 6.189], [2.03, 4.005, 7.497], [2.137, 5.945, 8.86], [-0.008, 5.915, 10.249], [4.01, -0.009, 0.69], [6.0, 0.01, 2.296], [5.992, 2.064, 3.492], [4.019, 2.062, 4.825], [4.036, 0.019, 6.15], [5.909, -0.004, 7.644], [6.002, 2.075, 8.936], [3.991, 2.147, 10.298], [4.016, 4.012, 0.694], [5.993, 3.989, 2.061], [6.011, 5.955, 3.467], [4.016, 5.967, 4.821], [4.013, 3.999, 6.168], [6.0, 4.029, 7.475], [5.885, 5.969, 8.837], [4.016, 5.874, 10.269]]}}, "superlattice_before_relaxing": {"cell_A": [[8.03, 0.0, 0.0], [0.0, 8.03, 0.0], [0.0, 0.0, 33.442]], "symbols": ["Ge", "Ge", "Ge", "Ge", "Ge", "Ge", "Ge", "Ge", "Ge", "Ge", "Ge", "Ge", "Ge", "Ge", "Ge", "Ge", "Ge", "Ge", "Ge", "Ge", "Ge", "Ge", "Ge", "Ge", "Ge", "Ge", "Ge", "Ge", "Ge", "Ge", "Ge", "Ge", "Ge", "Ge", "Ge", "Ge", "Ge", "Ge", "Ge", "Ge", "Ge", "Ge", "Ge", "Ge", "Ge", "Ge", "Ge", "Ge", "Sn", "Si", "Si", "Si", "Sn", "Ge", "Si", "Si", "Si", "Si", "Si", "Si", "Si", "Si", "Si", "Sn", "Sn", "Si", "Si", "Si", "Ge", "Si", "Ge", "Si", "Si", "Si", "Si", "Si", "Si", "Si", "Si", "Si", "Sn", "Si", "Si", "Si", "Si", "Si", "Si", "Si", "Sn", "Si", "Si", "Si", "Si", "Si", "Si", "Si"], "positions_A": [[8.03, 8.03, 0.704], [2.007, 8.03, 2.113], [2.007, 2.007, 3.521], [8.03, 2.007, 4.929], [8.03, 8.03, 6.338], [2.007, 8.03, 7.746], [2.007, 2.007, 9.155], [8.03, 2.007, 10.563], [8.03, 8.03, 11.971], [2.007, 8.03, 13.38], [2.007, 2.007, 14.788], [8.03, 2.007, 16.197], [8.03, 4.015, 0.704], [2.007, 4.015, 2.113], [2.007, 6.022, 3.521], [8.03, 6.022, 4.929], [8.03, 4.015, 6.338], [2.007, 4.015, 7.746], [2.007, 6.022, 9.155], [8.03, 6.022, 10.563], [8.03, 4.015, 11.971], [2.007, 4.015, 13.38], [2.007, 6.022, 14.788], [8.03, 6.022, 16.197], [4.015, 8.03, 0.704], [6.022, 8.03, 2.113], [6.022, 2.007, 3.521], [4.015, 2.007, 4.929], [4.015, 8.03, 6.338], [6.022, 8.03, 7.746], [6.022, 2.007, 9.155], [4.015, 2.007, 10.563], [4.015, 8.03, 11.971], [6.022, 8.03, 13.38], [6.022, 2.007, 14.788], [4.015, 2.007, 16.197], [4.015, 4.015, 0.704], [6.022, 4.015, 2.113], [6.022, 6.022, 3.521], [4.015, 6.022, 4.929], [4.015, 4.015, 6.338], [6.022, 4.015, 7.746], [6.022, 6.022, 9.155], [4.015, 6.022, 10.563], [4.015, 4.015, 11.971], [6.022, 4.015, 13.38], [6.022, 6.022, 14.788], [4.015, 6.022, 16.197], [0.006, 0.109, 17.693], [2.031, 0.006, 19.207], [2.04, 2.061, 20.398], [8.028, 2.144, 21.66], [8.011, 8.021, 23.082], [2.117, 0.024, 24.571], [2.027, 2.103, 25.858], [0.023, 2.137, 27.181], [0.001, 3.913, 17.688], [2.039, 3.994, 18.967], [2.022, 5.957, 20.374], [0.002, 5.879, 21.65], [0.003, 4.018, 23.09], [2.03, 4.005, 24.398], [2.137, 5.945, 25.761], [8.022, 5.915, 27.15], [4.01, 8.021, 17.591], [6.0, 0.01, 19.197], [5.992, 2.064, 20.393], [4.019, 2.062, 21.726], [4.036, 0.019, 23.051], [5.909, 8.026, 24.545], [6.002, 2.075, 25.837], [3.991, 2.147, 27.199], [4.016, 4.012, 17.595], [5.993, 3.989, 18.962], [6.011, 5.955, 20.368], [4.016, 5.967, 21.722], [4.013, 3.999, 23.069], [6.0, 4.029, 24.376], [5.885, 5.969, 25.738], [4.016, 5.874, 27.17], [0.006, 0.109, 28.72], [2.031, 0.006, 30.234], [2.04, 2.061, 31.426], [8.028, 2.144, 32.687], [0.001, 3.913, 28.715], [2.039, 3.994, 29.994], [2.022, 5.957, 31.402], [0.002, 5.879, 32.677], [4.01, 8.021, 28.619], [6.0, 0.01, 30.225], [5.992, 2.064, 31.42], [4.019, 2.062, 32.753], [4.016, 4.012, 28.623], [5.993, 3.989, 29.989], [6.011, 5.955, 31.395], [4.016, 5.967, 32.749]]}, "superlattice_after_relaxing": {"cell_A": [[8.03, 0.0, 0.0], [0.0, 8.03, 0.0], [0.0, 0.0, 33.442]], "symbols": ["Ge", "Ge", "Ge", "Ge", "Ge", "Ge", "Ge", "Ge", "Ge", "Ge", "Ge", "Ge", "Ge", "Ge", "Ge", "Ge", "Ge", "Ge", "Ge", "Ge", "Ge", "Ge", "Ge", "Ge", "Ge", "Ge", "Ge", "Ge", "Ge", "Ge", "Ge", "Ge", "Ge", "Ge", "Ge", "Ge", "Ge", "Ge", "Ge", "Ge", "Ge", "Ge", "Ge", "Ge", "Ge", "Ge", "Ge", "Ge", "Sn", "Si", "Si", "Si", "Sn", "Ge", "Si", "Si", "Si", "Si", "Si", "Si", "Si", "Si", "Si", "Sn", "Sn", "Si", "Si", "Si", "Ge", "Si", "Ge", "Si", "Si", "Si", "Si", "Si", "Si", "Si", "Si", "Si", "Sn", "Si", "Si", "Si", "Si", "Si", "Si", "Si", "Sn", "Si", "Si", "Si", "Si", "Si", "Si", "Si"], "positions_A": [[8.029, 8.023, 0.619], [2.004, 8.02, 2.052], [2.006, 1.997, 3.476], [8.03, 2.001, 4.892], [8.03, 8.03, 6.308], [2.009, 8.03, 7.711], [2.01, 1.997, 9.131], [8.03, 1.993, 10.54], [8.03, 8.029, 11.984], [2.005, 8.031, 13.413], [2.006, 2.052, 14.78], [8.031, 2.129, 16.195], [8.028, 4.01, 0.672], [2.002, 4.016, 2.089], [2.002, 6.026, 3.486], [8.03, 6.025, 4.902], [8.03, 4.011, 6.308], [2.009, 4.013, 7.724], [2.009, 6.032, 9.129], [8.03, 6.036, 10.54], [8.031, 4.014, 11.922], [2.008, 4.015, 13.32], [2.006, 5.978, 14.778], [8.032, 5.906, 16.192], [4.015, 8.015, 0.632], [6.025, 8.021, 2.053], [6.024, 1.996, 3.478], [4.015, 2.001, 4.888], [4.015, 8.028, 6.302], [6.021, 8.03, 7.711], [6.021, 1.997, 9.131], [4.016, 1.994, 10.545], [4.016, 8.03, 11.99], [6.026, 8.03, 13.414], [6.026, 2.053, 14.78], [4.016, 2.118, 16.186], [4.016, 4.022, 0.694], [6.027, 4.015, 2.091], [6.028, 6.026, 3.486], [4.015, 6.024, 4.891], [4.015, 4.012, 6.304], [6.021, 4.013, 7.724], [6.022, 6.032, 9.129], [4.016, 6.038, 10.543], [4.016, 4.017, 11.924], [6.024, 4.015, 13.32], [6.026, 5.978, 14.779], [4.015, 5.913, 16.184], [0.0, -0.0, 17.684], [2.003, 0.0, 19.242], [2.013, 2.071, 20.409], [8.028, 2.152, 21.7], [8.012, 8.025, 23.117], [2.123, 0.029, 24.6], [2.03, 2.108, 25.889], [0.023, 2.14, 27.202], [0.002, 4.02, 17.666], [2.027, 4.018, 18.984], [2.023, 5.961, 20.416], [0.004, 5.878, 21.692], [0.004, 4.02, 23.129], [2.035, 4.002, 24.425], [2.142, 5.94, 25.787], [8.02, 5.912, 27.169], [4.017, 8.03, 17.692], [6.029, -0.002, 19.245], [6.02, 2.076, 20.402], [4.02, 2.068, 21.718], [4.037, 0.031, 23.07], [5.903, 8.029, 24.573], [5.998, 2.08, 25.866], [3.99, 2.156, 27.234], [4.015, 4.016, 17.637], [6.006, 4.02, 18.978], [6.011, 5.956, 20.419], [4.015, 5.969, 21.76], [4.012, 3.993, 23.087], [5.996, 4.027, 24.4], [5.879, 5.966, 25.762], [4.016, 5.863, 27.201], [0.006, 0.111, 28.734], [2.037, 0.004, 30.237], [2.034, 2.039, 31.453], [8.029, 2.029, 32.73], [-0.002, 3.911, 28.739], [2.018, 3.991, 30.038], [2.006, 5.974, 31.422], [-0.002, 5.988, 32.727], [4.009, 8.019, 28.624], [5.994, 0.011, 30.224], [5.995, 2.037, 31.454], [4.014, 2.036, 32.777], [4.016, 4.01, 28.678], [6.01, 3.984, 30.039], [6.023, 5.977, 31.413], [4.017, 5.984, 32.729]]}, "run_times": ["r²SCAN+rVV10 relaxation of a strained layer in VASP, 2 runs (4 to 32 atoms): 139 to 858 s each on 16 vCPUs (AMD EPYC).", "r²SCAN and HSE06 levels of a strained layer in VASP, 2 runs (4 to 32 atoms): 289 to 940 s each on 16 vCPUs (AMD EPYC).", "r²SCAN levels of a strained layer, without and with spin–orbit coupling, in VASP, 2 runs (4 to 32 atoms): 50 to 247 s each on 16 vCPUs (AMD EPYC).", "r²SCAN relaxation of the superlattice in VASP (96 atoms): 897 s on 60 vCPUs (Intel Xeon)."]}